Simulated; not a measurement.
{"title": "Selective deposition: H₂ [hydrogen] on what MoO₂Cl₂ [dichlorodioxomolybdenum] leaves on amorphous TiO₂ with 4.1 OH per nm²", "notation": "A star marks what is bound to the surface. ·H marks a molecule or ligand that has taken up a hydrogen. ·H₂ marks one that has taken up two. Where an atom is called the face's, it may be the fragment's.", "series": [{"series": "Selective deposition: H₂ [hydrogen] on what MoO₂Cl₂ [dichlorodioxomolybdenum] leaves on each surface", "what_changes": "the surface"}, {"series": "Selective deposition: H₂ [hydrogen] on what each precursor leaves on amorphous TiO₂ with 4.1 OH per nm²", "what_changes": "the precursor"}, {"series": "Selective deposition: each co-reactant on what MoO₂Cl₂ [dichlorodioxomolybdenum] leaves on amorphous TiO₂ with 4.1 OH per nm²", "what_changes": "the co-reactant"}], "method": {"slab": "The slab is a free film of fixed area, which a learned potential quenched from the melt and r²SCAN+rVV10 relaxed. Its lower part is held, and its back is bare. r²SCAN+rVV10 chose the places of three split water molecules on top, and found none of the potential's annealed forms lower. It carries the product of the fastest first reaction that was found, O–H* + MoO₂Cl₂ → O–MoO₂Cl* + HCl. For this record DFT relaxed all but the 47 held atoms of the slab's 120 (MoTi₃₆H₅O₇₇Cl), in a periodic cell of 13.00 by 13.00 Å at 120° (1.46 nm²) that is 30 Å high.", "dft": "Plane-wave PAW DFT, with a cutoff of 540 eV (around which the plane waves fade out), the Γ point alone, Gaussian smearing of 0.01 eV and a dipole correction. Each gas is one molecule in a box, at the same cutoff. Structures were converged on r²SCAN+rVV10's own forces, to 0.03 eV/Å unless a doubt says otherwise, by our optimiser, in which a learned potential only chooses the next point. Each energy is then a single point with a search for lower electronic states, magnetic ones included. The values in HSE06-D3(BJ), optB88-vdW, rev-vdW-DF2 and ωB97M-V are such single points on r²SCAN+rVV10's structures, and not those methods' own minima or saddles. The values on a finer k-mesh are single points on the same structures.", "search_for_poses": "The bound state is the lowest unreacted one that the searches for reactions met, so only places near the reacting sites were tried.", "search_for_reactions": "The sorts of reaction were chosen by rule, from the molecule's groups and the face's sites. Each was searched with the potential PET-MAD (PET-MAD-S 1.6, learned from r²SCAN without spin), with D3(BJ) added, from many docked starts at a few sites of each kind, by climbing from half-made bonds and by driving them. A second search with a learned potential proposed further paths. DFT followed the likeliest paths of the likeliest sorts, going by their tops and by how firmly their products are held. A product is its own path's, and a lower one may lie at another site. A saddle has a negative curvature in DFT, and was followed down on both sides. No barrier was searched for between the gas, the bound state and a path's own start. A lower path, or another reaction altogether, may exist.", "warnings": "The optimiser's points go through the program's interface for dynamics, which can warn of a trajectory's energy whenever the search jumps to an unrelated structure. A real change of electronic state at a given structure shows against its single point, and is then listed as a doubt.", "states": "All of these are r²SCAN+rVV10's, unless a key names another method. An atom's number is its place in the cell, and a bonded neighbour is any atom within about 1.3 times the sum of the covalent radii, which at a saddle can be a mere contact. Energies count from the surface before the step, with any arriving gas far away. An imaginary wavenumber is from DFT's curvature along a direction that the optimiser's model gave, so its size is a lower limit. A slab's gap and edges are those of the whole thin slab at its k-points, surface states and underside included, so they aren't the material's own. Where a molecule has no bound empty level, its LUMO is a state of its box. The dipole is the whole cell's, and is positive where its positive end is on top. Lists of vibrations hold the other atoms still, and so can give a smaller imaginary one. Positions are those of the molecule and the atoms that hold it, with the vacuum along +z."}, "known_errors": ["This method's transition states missed our check against measurements: r²SCAN+rVV10 put 18 of 19, mostly of small molecules on silicon and metals, lower against the gas than experiments do, and was off by 0.38 eV on average (76% of their mean size, or 3.7 decades in a rate at 250 °C), and rev-vdW-DF2 by 0.30 eV (59%). A second check judged r²SCAN+rVV10's mean errors by pass marks that we fixed beforehand. Its measurements are mostly of small molecules, and its desorptions mostly of weakly bound ones, near 200 K. The 55 free-energy barriers to desorption from metals were 22% off, mostly too high, which passes, but is no better than guessing one value for all (rev-vdW-DF2 was 30% off, mostly too low, and misses). Without Au and Ag r²SCAN+rVV10's error is 32%, which would miss. The 31 on bare oxides and graphite were 18% off, which passes (rev-vdW-DF2 was 29% off, and misses). The 20 prefactors of desorption were 1.5 decades off, mostly too high, which only just passes, but is no better than guessing one value for all. The 16 free-energy barriers to a first reaction on metals were 26% off, mostly too low, which misses (rev-vdW-DF2 was 26% off, mostly too low, and misses). The 14 free-energy barriers to a layer's decomposition on metals were 51% off, mostly too high, which misses, and is no better than guessing one value for all (rev-vdW-DF2 was 50% off, and misses). The worst was four times too high, in a perfect layer that left its fragments no free site, and 3 more layers gave no value. The 10 chances that a precursor reacts at a collision were 4.2 decades off, too high in 8, which misses, and is no better than guessing one value for all (rev-vdW-DF2 was 4.0 decades off, too high in 8, and misses). About half of those references are our estimates from the dose that saturates a face, whereas the calculation is for its best site. The 12 chances that H₂ or CH₄ reacts at a collision with a metal were 1.6 decades off, too high in 12, which passes (rev-vdW-DF2 was 1.0 decades off, too high in 10, and passes). The 43 full layers' densities were 27% off, which misses. On metals the outcome was right for 42 of 43 molecules that react on heating, and 18 of 27 that leave whole, which misses. Another 5 of its slowest cases hadn't ended. No rate was checked for a precursor of Mo, Ru or Hf, on a native oxide, or for any precursor on a layer.", "In r²SCAN+rVV10, 39 bound states moved by 0.02 eV on average (1% of the binding), and by 0.2 eV at most. The tops of 34 fastest reactions moved by 0.11 eV (11% of the barrier): four were lower by 0.1 to 0.5 eV, and three were higher, the worst by 0.8 and 1.2 eV. Once a slower reaction's top fell by 0.5 eV, which made it the fastest. Both searches share their potentials and their rules for sites, so they can miss the same path.", "Outside the rates, energies are electronic ones, extrapolated to no smearing, with no zero-point, thermal or entropy terms and no spin–orbit coupling. They hold for this slab and coverage, and the slab's size wasn't varied for this case.", "The face is one ideal slab, without steps, defects or impurities other than any that its description names, and it carries one such molecule in each cell.", "These are calculated steps on ideal slabs, and no forecast of whether or where a film grows, even where the methods agree. A rule that we built on such steps called 22 of 50 published cases of selective deposition rightly (44%), where always saying “no selectivity” gets 25."], "doubts": ["The fragment is taken as given. By r²SCAN+rVV10 at 250 °C and 10 Pa it forms at 10^4.2 s⁻¹ for each site. That first reaction has doubts of its own.", "Some of these results are doubtful; see the notes after them."], "binding": {"value": {"quantity": "adsorption energy, which is negative where it binds. With its sign turned it's the barrier to desorption, if none lies in the way of adsorption", "eV": {"r²SCAN+rVV10": -0.04, "HSE06-D3(BJ)": -0.07, "optB88-vdW": -0.06, "rev-vdW-DF2": -0.04, "ωB97M-V": -0.05, "r²SCAN+rVV10 on a finer k-mesh": -0.04}, "agreement": "The slab's 5 methods with dispersion agree on the sign, and span 0.03 eV, about a value near zero."}, "held_by": "no bond or hydrogen bond, going by distances", "shortest_distances_Å": {"its H to the face's O": 2.76}, "states": {"the surface alone": {"bonded_neighbours_Å": {"O86": "Ti49 1.77, Ti82 1.88", "Mo117": "O119 1.68, O118 1.69, O71 2.06, O115 2.08, Cl120 2.30"}, "bader_charges_e": {"O86": -1.04, "Mo117": 2.62}, "gap_eV": {"r²SCAN+rVV10": 3.22, "HSE06-D3(BJ)": 4.39}, "band_edges_from_the_vacuum_eV": {"r²SCAN+rVV10": {"highest_filled": -7.98, "lowest_empty": -4.76}, "HSE06-D3(BJ)": {"highest_filled": -8.71, "lowest_empty": -4.32}}, "dipole_e_Å": 0.16}, "the free molecule": {"bonded_neighbours_Å": {"H121": "H122 0.74"}, "bader_charges_e": {"H121": 0.0}, "homo_lumo_gap_eV": {"r²SCAN+rVV10": 10.91, "HSE06-D3(BJ)": 11.49}}, "the bound molecule": {"bonded_neighbours_Å": {"O86": "Ti49 1.77, Ti82 1.88", "Mo117": "O119 1.68, O118 1.69, O71 2.06, O115 2.08, Cl120 2.30", "H121": "H122 0.74"}, "bader_charges_e": {"O86": -1.05, "Mo117": 2.62, "H121": 0.01, "sum over the atoms from the gas": 0.0}, "gap_eV": {"r²SCAN+rVV10": 3.22, "HSE06-D3(BJ)": 4.39}, "dipole_e_Å": 0.17}}, "vibrations": {"method": "r²SCAN+rVV10, harmonic, with imaginary wavenumbers written as negative", "moving_atoms": "H2", "zero_point_energy_less_the_reactants_eV": 0.03, "wavenumbers_per_cm": [4402, 190, 148, 139, 95, -21]}, "positions_Å": "Ti49 -3.95 1.95 15.82; O71 -1.72 6.90 15.60; Ti82 -5.55 4.19 15.03; O86 -4.82 3.32 16.52; O115 -0.06 7.59 17.06; Mo117 -1.55 6.21 17.53; O118 -1.50 4.58 17.09; O119 -3.14 6.59 17.94; Cl120 -0.48 6.21 19.56; H121 -3.68 3.67 19.01; H122 -3.26 3.35 19.53"}, "reactions": [{"sort": "transfer of its hydrogen to the fragment's Cl", "equation": "MoO₂Cl* + H₂ → MoHO₂* + HCl", "reacting_bonds": {"where_the_path's_search_began": "at the grafted Mo, with the molecule's hydrogen going straight to the Cl", "bonds_to_form": ["H122–Cl120", "Mo117–H121"], "bonds_to_break": ["H121–H122"], "bonds_free_to_break_or_stay": ["Mo117–Cl120"]}, "outcome": "One saddle was found on the path.", "values": [{"quantity": "barrier, from the bound molecule to the highest saddle", "eV": {"r²SCAN+rVV10": 1.25, "HSE06-D3(BJ)": 1.36, "optB88-vdW": 1.29, "rev-vdW-DF2": 1.27, "ωB97M-V": 1.41, "r²SCAN+rVV10 on a finer k-mesh": 1.25}, "agreement": "The slab's 5 methods with dispersion span 0.16 eV, or 13% of r²SCAN+rVV10's value."}, {"quantity": "energy of the highest saddle, from the reactants apart", "eV": {"r²SCAN+rVV10": 1.2, "HSE06-D3(BJ)": 1.29, "optB88-vdW": 1.23, "rev-vdW-DF2": 1.23, "ωB97M-V": 1.35, "r²SCAN+rVV10 on a finer k-mesh": 1.2}, "agreement": "The slab's 5 methods with dispersion agree on the sign, and span 0.15 eV, or 13% of r²SCAN+rVV10's value."}, {"quantity": "reaction energy with all the products on the surface, from the reactants apart", "eV": {"r²SCAN+rVV10": 0.76, "HSE06-D3(BJ)": 0.6, "optB88-vdW": 0.73, "rev-vdW-DF2": 0.76, "ωB97M-V": 0.57, "r²SCAN+rVV10 on a finer k-mesh": 0.76}, "agreement": "The slab's 5 methods with dispersion agree on the sign, and span 0.19 eV, or 25% of r²SCAN+rVV10's value."}, {"quantity": "reaction energy with the by-product in the gas, from the reactants apart", "eV": {"r²SCAN+rVV10": 1.2, "HSE06-D3(BJ)": 1.02, "optB88-vdW": 1.19, "rev-vdW-DF2": 1.14, "ωB97M-V": 0.95, "r²SCAN+rVV10 on a finer k-mesh": 1.2}, "agreement": "The slab's 5 methods with dispersion agree on the sign, and span 0.25 eV, or 21% of r²SCAN+rVV10's value."}, {"quantity": "desorption energy of the by-product, which includes the surface's relaxation afterwards, with no barrier searched for", "eV": {"r²SCAN+rVV10": 0.45, "HSE06-D3(BJ)": 0.42, "optB88-vdW": 0.46, "rev-vdW-DF2": 0.38, "ωB97M-V": 0.38, "r²SCAN+rVV10 on a finer k-mesh": 0.45}, "agreement": "The slab's 5 methods with dispersion agree on the sign, and span 0.08 eV, or 18% of r²SCAN+rVV10's value."}], "notes": ["Where two minima follow each other on the path, the saddle between them wasn't located. They can differ in conformation or in bonding.", "HSE06-D3(BJ)'s values are less sure, since the program warned of the saddle (dispersion reference change)."], "states": [{"state": "the path's start", "is": "a minimum", "energy_eV": 0.0, "lengths_Å": {"H122–Cl120": 6.43, "Mo117–H121": 8.52, "H121–H122": 0.74, "Mo117–Cl120": 2.3}}, {"state": "intermediate 1", "is": "a minimum", "energy_eV": -0.04, "lengths_Å": {"H122–Cl120": 3.98, "Mo117–H121": 3.63, "H121–H122": 0.74, "Mo117–Cl120": 2.3}, "bonded_neighbours_Å": {"Mo117": "O119 1.68, O118 1.69, O71 2.06, O115 2.08, Cl120 2.30", "Cl120": "Mo117 2.30", "H121": "H122 0.74", "H122": "H121 0.74"}, "bader_charges_e": {"Mo117": 2.62, "Cl120": -0.53, "H121": 0.01, "H122": -0.01}, "gap_eV": {"r²SCAN+rVV10": 3.22, "HSE06-D3(BJ)": 4.39}, "dipole_e_Å": 0.17}, {"state": "the saddle", "is": "a saddle", "energy_eV": 1.2, "lengths_Å": {"H122–Cl120": 1.69, "Mo117–H121": 1.89, "H121–H122": 0.93, "Mo117–Cl120": 2.89}, "angles_deg": {"H121–H122–Cl120": 165, "Mo117–Cl120–H122": 45, "H122–H121–Mo117": 88, "Cl120–Mo117–H121": 62}, "imaginary_wavenumber_per_cm": 366, "bonded_neighbours_Å": {"Mo117": "O119 1.68, O118 1.69, O71 1.94, O115 2.14, H121 1.89, H122 2.08, Cl120 2.89", "Cl120": "H122 1.69, Ti100 2.80, Mo117 2.89", "H121": "H122 0.93, Mo117 1.89", "H122": "H121 0.93, Cl120 1.69, Mo117 2.08"}, "bader_charges_e": {"Mo117": 2.6, "Cl120": -0.55, "H121": -0.26, "H122": 0.27}, "gap_eV": {"r²SCAN+rVV10": 3.24, "HSE06-D3(BJ)": 4.39}, "dipole_e_Å": 0.41, "other_bonds_since_the_reactants": "Ti100–Cl120 formed"}, {"state": "the path's end", "is": "a minimum", "energy_eV": 0.76, "lengths_Å": {"H122–Cl120": 1.32, "Mo117–H121": 1.71, "H121–H122": 3.37, "Mo117–Cl120": 3.57}, "bonded_neighbours_Å": {"Mo117": "O119 1.68, O118 1.71, O71 2.02, O115 2.08, H121 1.71", "Cl120": "H122 1.32", "H121": "Mo117 1.71", "H122": "Cl120 1.32"}, "bader_charges_e": {"Mo117": 2.51, "Cl120": -0.4, "H121": -0.3, "H122": 0.39}, "gap_eV": {"r²SCAN+rVV10": 3.24, "HSE06-D3(BJ)": 4.4}, "dipole_e_Å": 0.25}, {"state": "the surface after the step", "is": "a minimum", "lengths_Å": {"Mo117–H121": 1.72}, "bonded_neighbours_Å": {"Mo117": "O119 1.69, O118 1.69, O71 2.04, O115 2.10, H121 1.72", "H121": "Mo117 1.72"}, "bader_charges_e": {"Mo117": 2.5, "H121": -0.31}, "gap_eV": {"r²SCAN+rVV10": 3.22, "HSE06-D3(BJ)": 4.39}, "band_edges_from_the_vacuum_eV": {"r²SCAN+rVV10": {"highest_filled": -7.98, "lowest_empty": -4.76}, "HSE06-D3(BJ)": {"highest_filled": -8.68, "lowest_empty": -4.3}}, "dipole_e_Å": 0.16}, {"state": "the leaving gas", "is": "a molecule of HCl", "lengths_Å": {"H122–Cl120": 1.28}, "bonded_neighbours_Å": {"Cl120": "H122 1.28", "H122": "Cl120 1.28"}, "bader_charges_e": {"Cl120": -0.29, "H122": 0.29}, "homo_lumo_gap_eV": {"r²SCAN+rVV10": 7.77, "HSE06-D3(BJ)": 8.29}}], "vibrations_at_its_top": {"method": "r²SCAN+rVV10, harmonic, with imaginary wavenumbers written as negative", "moving_atoms": "H2ClMoO", "zero_point_energy_less_the_reactants_eV": 0.11, "wavenumbers_per_cm": [2016, 1530, 1124, 1009, 995, 580, 440, 379, 259, 245, 169, 127, 109, 91, -322]}, "positions_Å": {"the saddle": "O71 -1.77 6.85 15.65; Ti100 -0.04 8.10 15.16; O115 -0.57 8.38 17.11; Mo117 -1.53 6.52 17.54; O118 -1.60 4.84 17.70; O119 -2.81 7.11 18.45; Cl120 1.16 6.01 16.59; H121 -0.11 6.53 18.79; H122 0.47 6.31 18.10", "the surface after the step": "O71 -1.75 6.91 15.61; O115 0.01 7.47 17.03; Mo117 -1.61 6.23 17.54; O118 -1.65 4.55 17.37; O119 -3.01 6.79 18.28; H121 -0.59 6.29 18.92"}}, {"sort": "transfer of its hydrogen to the fragment's O", "equation": "MoO₂Cl* + H₂ → MoHOCl(OH)*", "reacting_bonds": {"where_the_path's_search_began": "at the grafted Mo, with the molecule's hydrogen going straight to the O", "bonds_to_form": ["H122–O119", "Mo117–H121"], "bonds_to_break": ["H121–H122"]}, "outcome": "One saddle was found on the path.", "values": [{"quantity": "barrier, from the bound molecule to the highest saddle", "eV": {"r²SCAN+rVV10": 1.47, "HSE06-D3(BJ)": 1.62, "optB88-vdW": 1.62, "rev-vdW-DF2": 1.54, "ωB97M-V": 1.73, "r²SCAN+rVV10 on a finer k-mesh": 1.47}, "agreement": "The slab's 5 methods with dispersion span 0.26 eV, or 18% of r²SCAN+rVV10's value."}, {"quantity": "energy of the highest saddle, from the reactants apart", "eV": {"r²SCAN+rVV10": 1.42, "HSE06-D3(BJ)": 1.56, "optB88-vdW": 1.56, "rev-vdW-DF2": 1.5, "ωB97M-V": 1.67, "r²SCAN+rVV10 on a finer k-mesh": 1.43}, "agreement": "The slab's 5 methods with dispersion agree on the sign, and span 0.25 eV, or 18% of r²SCAN+rVV10's value."}, {"quantity": "reaction energy with all the products on the surface, from the reactants apart", "eV": {"r²SCAN+rVV10": 0.04, "HSE06-D3(BJ)": -0.02, "optB88-vdW": 0.24, "rev-vdW-DF2": 0.2, "ωB97M-V": -0.14, "r²SCAN+rVV10 on a finer k-mesh": 0.04}, "agreement": "The slab's 5 methods with dispersion disagree on the sign, and span 0.38 eV, about a value near zero."}], "states": [{"state": "the saddle", "is": "a saddle", "energy_eV": 1.42, "lengths_Å": {"H122–O119": 1.29, "Mo117–H121": 1.89, "H121–H122": 0.96}, "angles_deg": {"H121–H122–O119": 143, "H122–H121–Mo117": 78}, "imaginary_wavenumber_per_cm": 1356, "bonded_neighbours_Å": {"Mo117": "O118 1.66, O119 1.92, O71 1.97, O115 2.02, H121 1.89, H122 1.93, Cl120 2.32", "O119": "Mo117 1.92, Ti43 2.06", "H121": "H122 0.96, Mo117 1.89", "H122": "H121 0.96, Mo117 1.93"}, "bader_charges_e": {"Mo117": 2.59, "O119": -1.04, "H121": -0.25, "H122": 0.38, "sum over the atoms from the gas": 0.13}, "gap_eV": {"r²SCAN+rVV10": 2.77, "HSE06-D3(BJ)": 3.79}, "dipole_e_Å": 0.54, "other_bonds_since_the_reactants": "Ti43–O119 formed"}, {"state": "the path's end", "is": "a minimum", "energy_eV": 0.04, "lengths_Å": {"H122–O119": 0.97, "Mo117–H121": 1.66, "H121–H122": 2.11}, "bonded_neighbours_Å": {"Mo117": "O118 1.65, O119 2.01, O115 2.01, O71 2.03, H121 1.66, Cl120 2.39", "O119": "H122 0.97, Mo117 2.01, Ti43 2.08", "H121": "Mo117 1.66", "H122": "O119 0.97"}, "bader_charges_e": {"Mo117": 2.43, "O119": -1.18, "H121": -0.13, "H122": 0.63, "sum over the atoms from the gas": 0.5}, "gap_eV": {"r²SCAN+rVV10": 2.81, "HSE06-D3(BJ)": 3.97}, "dipole_e_Å": 0.25, "other_bonds_since_the_reactants": "Ti43–O119 formed"}]}], "other_sorts_that_were_searched": [{"sort": "addition of its H–H to the fragment's oxygen", "equation": "MoO₂Cl* + H₂ → (MoO₂Cl·H₂)*, with its H–H bond parted", "outcome": "The potential ranked it behind those above, so DFT didn't follow it."}], "rates": {"about": "Rates are by transition-state theory, from each named method's energies on r²SCAN+rVV10's structures, with a value for each temperature. The spread is the range of the methods' logarithms. rev-vdW-DF2 and optB88-vdW are close kin, so their agreement shows little. Gases are ideal, with their translation, rigid rotation, symmetry number and spin. Calculated vibrations are r²SCAN+rVV10's harmonic ones, of the whole molecule and of the surface's light atoms that it engages. A small imaginary one counts as real, and any under 50 cm⁻¹ is raised to that. Estimated vibrations come from a rule of ours, which turns a gas's rigid motions into soft vibrations and is fitted to calculated ones, so their prefactors are only typical ones. On 919 calculated states, most of them outside that fit, it misses the free energy's thermal part by 12% on average (about 13-fold in a rate at 280 °C), and by far more with bulky ligands, so it's shifted to match a like calculated state where there is one. Where H₂ meets a precursor's fragment, the estimate for a top or an added product is instead the median of the like calculated ones, which misses those by 7% on average. Every site is taken to cover 0.2 nm², to match the calculated one, to ignore its neighbours and to trap each molecule that strikes it while it's empty. Desorption follows from that by detailed balance. “At once” marks a constant over kT/h, about 10¹³ s⁻¹, where this theory fails and no spread is given. A reaction's rate is how fast an unreacted site is converted for good, if that were its only reaction. A product can fall back until its by-product leaves, or until a further step uses it up, which is assumed to take a second. Only the time that a site spends unreacted is counted, so a rate can exceed that step's. The rate includes the wait for a molecule, so it can't exceed the collisions, and methods that all reach that limit may still differ on the barrier. Tunnelling, other conformers and a weakly bound molecule's free gliding are left out, so the spread isn't the whole error. These are single steps on an ideal face, and not rates of growth.", "celsius": [150, 250, 350, 450], "gas_pressure_Pa": 10, "log10_collisions_with_a_site_per_second": [5.3, 5.2, 5.2, 5.1], "the_whole_molecule": {"vibrations": "calculated", "entropy_of_adsorption_J_per_mol_K_at_250_C_and_1_bar": -56, "desorption": {"log10_prefactor_per_second_at_250_C": 11.9, "log10_rate_constant_per_second": {"r²SCAN+rVV10": [12.5, 12.4, 12.3, 12.2], "rev-vdW-DF2": [12.5, 12.4, 12.4, 12.3], "optB88-vdW": [12.3, 12.3, 12.2, 12.1], "HSE06-D3(BJ)": [12.2, 12.2, 12.1, 12.1], "ωB97M-V": [12.4, 12.3, 12.2, 12.2], "spread": [0.3, 0.2, 0.3, 0.2]}}, "log10_share_of_sites_taken_if_it_did_not_react": {"r²SCAN+rVV10": [-7.2, -7.2, -7.2, -7.1], "rev-vdW-DF2": [-7.3, -7.2, -7.2, -7.1], "optB88-vdW": [-7.1, -7.0, -7.0, -7.0], "HSE06-D3(BJ)": [-6.9, -6.9, -6.9, -6.9], "ωB97M-V": [-7.1, -7.1, -7.1, -7.0], "spread": [0.4, 0.3, 0.3, 0.2]}}, "reactions": [{"equation": "MoO₂Cl* + H₂ → MoHO₂* + HCl", "vibrations": "calculated", "over_its_transition_state_from_the_bound_molecule": {"log10_prefactor_per_second_at_250_C": 9.2, "arrhenius_activation_energy_eV_at_250_C": {"r²SCAN+rVV10": 1.21, "rev-vdW-DF2": 1.24, "optB88-vdW": 1.26, "HSE06-D3(BJ)": 1.33, "ωB97M-V": 1.38}, "log10_rate_constant_per_second": {"r²SCAN+rVV10": [-5.3, -2.5, -0.7, 0.7], "rev-vdW-DF2": [-5.6, -2.7, -0.8, 0.5], "optB88-vdW": [-5.8, -2.9, -1.0, 0.4], "HSE06-D3(BJ)": [-6.7, -3.6, -1.6, -0.1], "ωB97M-V": [-7.2, -4.1, -2.0, -0.5], "spread": [1.9, 1.6, 1.3, 1.2]}}, "log10_reverse_rate_constant_per_second": {"r²SCAN+rVV10": [6.9, 7.8, 8.5, 9.0], "rev-vdW-DF2": [6.5, 7.6, 8.3, 8.8], "optB88-vdW": [6.2, 7.3, 8.1, 8.6], "HSE06-D3(BJ)": [4.0, 5.5, 6.5, 7.3], "ωB97M-V": [2.9, 4.6, 5.8, 6.6], "spread": [4.0, 3.2, 2.7, 2.4]}, "desorption_of_its_by_product": {"log10_prefactor_per_second_at_250_C": 15.0, "arrhenius_activation_energy_eV_at_250_C": {"r²SCAN+rVV10": 0.37, "rev-vdW-DF2": 0.31, "optB88-vdW": 0.39, "HSE06-D3(BJ)": 0.35, "ωB97M-V": 0.31}, "log10_rate_constant_per_second": {"r²SCAN+rVV10": [10.6, 11.5, 12.0, 12.4], "rev-vdW-DF2": [11.4, 12.1, 12.6, 12.9], "optB88-vdW": [10.4, 11.3, 11.9, 12.3], "HSE06-D3(BJ)": [10.9, 11.7, 12.2, 12.6], "ωB97M-V": [11.4, 12.1, 12.6, 12.9], "spread": [1.0, 0.8, 0.7, 0.6]}}, "log10_chance_that_a_colliding_molecule_reacts_before_it_leaves": {"r²SCAN+rVV10": [-17.8, -15.0, -13.0, -11.6], "rev-vdW-DF2": [-18.1, -15.2, -13.2, -11.7], "optB88-vdW": [-18.1, -15.2, -13.2, -11.7], "HSE06-D3(BJ)": [-18.8, -15.8, -13.7, -12.2], "ωB97M-V": [-19.6, -16.4, -14.2, -12.6], "spread": [1.8, 1.4, 1.2, 1.0]}, "log10_rate_per_site_per_second_if_it_were_the_only_reaction": {"r²SCAN+rVV10": [-12.6, -9.7, -7.8, -6.4], "rev-vdW-DF2": [-12.9, -10.0, -8.0, -6.6], "optB88-vdW": [-12.9, -10.0, -8.0, -6.6], "HSE06-D3(BJ)": [-13.6, -10.6, -8.5, -7.0], "ωB97M-V": [-14.4, -11.2, -9.0, -7.5], "spread": [1.8, 1.5, 1.2, 1.1]}}, {"equation": "MoO₂Cl* + H₂ → MoHOCl(OH)*", "note": "By r²SCAN+rVV10 at 350 °C its product mostly falls back, so its rate rests on the assumed further step, and would be higher if that is quicker.", "vibrations": "calculated and estimated", "over_its_transition_state_from_the_bound_molecule": {"log10_prefactor_per_second_at_250_C": 9.0, "log10_rate_constant_per_second": {"r²SCAN+rVV10": [-8.2, -4.9, -2.7, -1.1], "rev-vdW-DF2": [-9.1, -5.6, -3.3, -1.6], "optB88-vdW": [-10.1, -6.4, -3.9, -2.2], "HSE06-D3(BJ)": [-10.1, -6.4, -4.0, -2.2], "ωB97M-V": [-11.3, -7.4, -4.8, -2.9], "spread": [3.1, 2.5, 2.1, 1.8]}}, "log10_rate_per_site_per_second_if_it_were_the_only_reaction": {"r²SCAN+rVV10": [-15.5, -12.5, -12.1, -11.9], "rev-vdW-DF2": [-16.4, -14.0, -13.4, -13.0], "optB88-vdW": [-17.1, -14.3, -13.7, -13.3], "HSE06-D3(BJ)": [-17.0, -13.4, -11.6, -11.4], "ωB97M-V": [-18.4, -14.5, -11.9, -10.7], "spread": [2.9, 2.0, 2.1, 2.6]}}]}, "notes_on_the_results": {"doubts": ["This is one patch of 1.5 nm² of one glass, whose sites differ from each other and from other patches'. It has a hollow about 5 Å deep. In r²SCAN+rVV10 its three water molecules gain 1.35, 1.05 and 0.44 eV in turn, so the last is too weakly bound to stay even in moist air, and the second would probably desorb in a hot, dry reactor.", "D3's coefficients for Mo switch near these structures, by a step of about 0.09 eV for each such atom, so HSE06-D3(BJ)'s values are less sure."]}, "run_times": ["r²SCAN+rVV10 relaxation, with the learned potential PET-MAD choosing the steps, 12 runs (120 to 122 atoms): 66 to 521 s each on 16 vCPUs (AMD EPYC, Intel Xeon).", "r²SCAN+rVV10 single point, with a search for lower electronic states, 23 runs (120 to 122 atoms): 155 to 731 s each on 16 vCPUs (AMD EPYC, Intel Xeon).", "r²SCAN+rVV10 relaxation of a molecule in the DFT code, with the learned potential PET-MAD choosing the steps, 3 runs (2 atoms): 13 to 42 s each on 8 vCPUs (AMD EPYC, Intel Xeon).", "r²SCAN+rVV10 single point of a molecule in the DFT code, with a search for lower electronic states, 6 runs (2 atoms): 15 to 66 s each on 8 vCPUs (AMD EPYC, Intel Xeon).", "search for the step's paths with the learned potential PET-MAD and D3(BJ), 3 runs (122 atoms): 1,286 to 4,099 s each on 16 vCPUs (AMD EPYC, Intel Xeon).", "first guesses at the step's saddles with the learned potential PET-MAD and D3(BJ), 3 runs (122 atoms): 336 to 652 s each on 16 vCPUs (AMD EPYC, Intel Xeon).", "searches for saddles and their ends with a learned potential, and not DFT, 9 runs (122 atoms): 12 to 131 s each on one shared H100.", "turning groups about their bonds, with no energies, 3 runs: 2 s each on 4 vCPUs (AMD EPYC).", "checks of the proposed structures with the learned potential PET-MAD and D3(BJ), 3 runs (122 atoms): 316 to 487 s each on 8 vCPUs (AMD EPYC).", "r²SCAN+rVV10 search for saddles and their ends in the DFT code, with the learned potential PET-MAD choosing the steps, 2 runs (122 atoms): 1,660 to 2,405 s each on 16 vCPUs (AMD EPYC).", "anneals by molecular dynamics, and relaxations with a learned potential, and not DFT, 3 runs (120 to 122 atoms): 22 to 59 s each on one shared H100.", "rev-vdW-DF2 single point of a molecule in the DFT code, with a search for lower electronic states, 3 runs (2 atoms): 10 to 51 s each on 8 vCPUs (AMD EPYC, Intel Xeon).", "optB88-vdW single point of a molecule in the DFT code, with a search for lower electronic states, 3 runs (2 atoms): 10 to 141 s each on 8 vCPUs (AMD EPYC, Intel Xeon).", "HSE06-D3(BJ) single point of a molecule in the DFT code, with a search for lower electronic states, 3 runs (2 atoms): 9 to 132 s each on 8 vCPUs (AMD EPYC, Intel Xeon).", "ωB97M-V single point of a molecule in the DFT code, with a search for lower electronic states, 3 runs (2 atoms): 25 to 117 s each on 8 vCPUs (AMD EPYC, Intel Xeon).", "rev-vdW-DF2 single point, with a search for lower electronic states (120 atoms): 68 s on 16 vCPUs (AMD EPYC).", "optB88-vdW single point, with a search for lower electronic states (120 atoms): 81 s on 16 vCPUs (Intel Xeon).", "HSE06-D3(BJ) single point, with a search for lower electronic states (120 atoms): 22 s on one H200.", "ωB97M-V single point, with a search for lower electronic states (120 atoms): 44 s on one H200.", "rev-vdW-DF2 single points on 4 structures in the DFT code, with a search for lower electronic states, 2 runs (122 atoms): 269 to 271 s each on 16 vCPUs (AMD EPYC).", "optB88-vdW single points on 4 structures in the DFT code, with a search for lower electronic states, 2 runs (122 atoms): 299 to 308 s each on 16 vCPUs (AMD EPYC).", "HSE06-D3(BJ) single points on 4 structures in the DFT code, with a search for lower electronic states (122 atoms): 1,825 s on 16 vCPUs (AMD EPYC).", "ωB97M-V single points on 4 structures in the DFT code, with a search for lower electronic states (122 atoms): 6,481 s on 16 vCPUs (AMD EPYC).", "r²SCAN+rVV10 single points on 4 structures in the DFT code, with a search for lower electronic states, 2 runs (122 atoms): 2,872 to 2,951 s each on 16 vCPUs (AMD EPYC).", "rev-vdW-DF2 single points on 3 structures in the DFT code, with a search for lower electronic states (122 atoms): 273 s on 16 vCPUs (Intel Xeon).", "optB88-vdW single points on 3 structures in the DFT code, with a search for lower electronic states (122 atoms): 221 s on 16 vCPUs (AMD EPYC).", "HSE06-D3(BJ) single points on 3 structures in the DFT code, with a search for lower electronic states (122 atoms): 55 s on one H200.", "ωB97M-V single points on 3 structures in the DFT code, with a search for lower electronic states (122 atoms): 140 s on one H200.", "r²SCAN+rVV10 single points on 3 structures in the DFT code, with a search for lower electronic states (122 atoms): 1,343 s on 16 vCPUs (AMD EPYC).", "r²SCAN+rVV10 search for saddles and their ends in the DFT code, with the learned potential PET-MAD choosing the steps (122 atoms): 396 s on 32 vCPUs (AMD EPYC).", "HSE06-D3(BJ) single points on 4 structures in the DFT code, with a search for lower electronic states (122 atoms): 85 s on one H100.", "ωB97M-V single points on 4 structures in the DFT code, with a search for lower electronic states (122 atoms): 222 s on one H100.", "r²SCAN+rVV10 force constants by finite differences in the DFT code, 9 runs (120 to 122 atoms): 110 to 1,798 s each on 16 vCPUs (AMD EPYC, Intel Xeon).", "r²SCAN+rVV10 force constants by finite differences in the DFT code, 2 runs (2 atoms): 25 to 33 s each on 8 vCPUs (AMD EPYC)."]}